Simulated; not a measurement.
{"formula": "KGaNpO5", "space_group": "C2/c", "property": "band gap", "method": {"name": "HSE06, without phonons or spin–orbit coupling", "program": "dft", "known_error": "We have no test on such magnets, and in our tests on four magnetic dioxides of actinides HSE06 missed the measured gap by 0.3 eV on average."}, "notes": ["Whether the gap is direct is judged in the zone of the magnetic cell, which is twice as large as the crystal's primitive cell and folds its bands.", "Spin–orbit coupling, which is left out, splits a partly filled f shell, and may change this gap markedly.", "The remaining notes are on the crystal's structure and ground state.", "A partly filled 5f shell has several states in r²SCAN, and a calculation can end in one that is up to 0.1 eV per atom above the lowest, with another gap and another ranking of the magnetic orders.", "The ground state's moments on neptunium are the spins alone, without the orbital moments that spin–orbit coupling brings. The real moments on neptunium, and their order, may be quite different, or they may vanish.", "r²SCAN puts the filled 5f levels of neptunium too high and the empty ones too low, so the real gap may be much wider than r²SCAN's, as it was by 1.5 to 2 eV in our tests of three dioxides.", "r²SCAN can choose the wrong magnetic order, or give one to a crystal that really has none."], "caution": "The crystal's structure or ground state is in some doubt; see the notes after the results.", "values": {"band_gap_eV": 3.6, "gap_type": "direct", "least_direct_gap_eV": 3.6, "band_gap_with_spin_orbit_eV": null}, "structure": {"cell": {"a": 7.291, "b": 9.544, "c": 7.936, "beta": 115.84}, "sites": [["K", "4e", 0, 0.3333, 0.25], ["Ga", "4e", 0, 0.6902, 0.25], ["Np", "4a", 0, 0, 0], ["O", "4e", 0, 0.0634, 0.25], ["O", "8f", 0.0889, 0.198, 0.6097], ["O", "8f", 0.2052, 0.4304, 0.9008]], "relaxed_in": "r²SCAN", "starting_structure": "a calculated one from the Alexandria database"}, "ground_state": {"method": "r²SCAN", "program": "dft", "energy_above_hull_meV_per_atom": 81, "band_gap_eV": 1.87, "band_gap_with_spin_orbit_eV": 1.59, "magnetic_order": "antiferromagnetic"}, "notes_on_the_results": {"notes": ["HSE06 with spin–orbit coupling isn't set up here for magnets. The change that the coupling makes in r²SCAN would leave a gap of 3.32 eV, but what it does to this partly filled shell there needn't hold in HSE06.", "The remaining notes are on the crystal's structure and ground state.", "The ground state's band edges weren't searched for again with spin–orbit coupling, so its gap with that may be too wide."]}, "run_times": {"this_property": ["HSE06 single point with band energies (32 atoms, 20 k-points, bands at 6 k-points, spin-polarised): 32 min on 16 vCPUs (Intel Xeon).", "HSE06 single point with band energies (32 atoms, 20 k-points, bands at 6 k-points, spin-polarised): 8.4 min on 32 vCPUs (Intel Xeon).", "PBEsol+U single point, 2 runs (32 atoms, 6 k-points, spin-polarised): 31 to 39 s each on 4 vCPUs (Intel Xeon).", "PBEsol+U search for the lowest filling of the orbitals (32 atoms, 6 k-points, spin-polarised, light settings): 33 s on 4 vCPUs (Intel Xeon).", "Together these used 13 vCPU-hours."]}}